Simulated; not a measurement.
{"formula": "Tl6SBr4", "space_group": "P4/mnc", "property": "orbital make-up of the electronic states", "method": {"name": "r²SCAN+rVV10, with Löwdin's projections of the states", "program": "our DFT code", "known_error": "In our tests on 61 crystals, our DFT code and VASP agreed within 0.05 eV on a centre and 1 point on a share nine times in ten, but another choice of orbitals often changes a share by 10 to 60% of itself, and typically moves a centre by 0.1 eV, or by 0.3 for an early metal's d and 0.7 for a metal's p."}, "notes": ["Our DFT code projects the states on free atoms' orbitals, made orthogonal by Löwdin's method, and our own script averages over energy, so counts and shares are approximate.", "A shell's centre is the mean energy of the middle 80% of its filled states, over all its element's atoms, and its marks are the means around their 10% and 90% points. Its count includes its share of the bonds, so a formally empty shell has one too.", "Energies are from the valence-band top, and states are counted down to −17 eV. A shell may have gaps between its marks, so its centre is a mean and needn't be a level. Weight in a distant band can pull a mark far out, and the centre too.", "The shares of the highest filled and the lowest empty state are means over any states that are degenerate with them. Those within 0.3 eV can differ, since a flatter band nearby can outweigh that state.", "The rest of the states lies in shells that aren't named, such as most elements' outer s, or in no orbital, as between the atoms.", "These states are calculated without spin–orbit coupling, which would split Br 4p and Tl 6p.", "The remaining notes are on the crystal's structure and ground state.", "Without spin–orbit coupling, the gap in r²SCAN+rVV10 of a halide of Tl or Pb is typically about 10% too narrow.", "With spin–orbit coupling a gap in r²SCAN+rVV10 is usually too narrow, so it needn't be nearer the real one than the gap without."], "values": {"filled_shells": {"Tl 6s": {"electrons_per_atom": 1.8, "centre_eV": -4.37, "lower_mark_eV": -6.0, "upper_mark_eV": -1.1}, "Tl 6p": {"electrons_per_atom": 0.9, "centre_eV": null, "lower_mark_eV": null, "upper_mark_eV": -1.0}, "S 3p": {"electrons_per_atom": 4.6, "centre_eV": -1.81, "lower_mark_eV": -5.5, "upper_mark_eV": -0.7}, "Br 4p": {"electrons_per_atom": 5.3, "centre_eV": -2.48, "lower_mark_eV": -4.4, "upper_mark_eV": -1.4}}, "shares_within_0.3_eV_of_the_valence_band_top_percent": {"Tl 6s": 36, "S 3p": 33, "Br 4p": 20, "Tl 6p": 10, "the rest": 1}, "shares_within_0.3_eV_of_the_conduction_band_bottom_percent": {"Tl 6p": 78, "Tl 6s": 3, "S 3p": 3, "Br 4p": 3, "the rest": 13}, "shares_of_the_highest_filled_state_percent": {"Tl 6s": 39, "S 3p": 30, "Br 4p": 23, "Tl 6p": 7, "the rest": 1}, "shares_of_the_lowest_empty_state_percent": {"Tl 6p": 81, "Tl 6s": 5, "the rest": 14}}, "structure": {"cell": {"a": 8.625, "c": 9.327}, "sites": [["Tl", "4e", 0, 0, 0.3053], ["Tl", "8h", 0.1152, 0.3219, 0], ["S", "2a", 0, 0, 0], ["Br", "8g", 0.1628, 0.6628, 0.25]], "relaxed_in": "r²SCAN+rVV10", "starting_structure": "a calculated one from the Materials Project"}, "ground_state": {"method": "r²SCAN+rVV10", "program": "our DFT code", "energy_above_hull_meV_per_atom": 0, "magnetic_order": "none"}, "notes_on_the_results": {"notes": ["Part of Tl 6p lies far down, among the s bands, which pull its lower mark down to −14.0 eV, and can pull its centre too, which comes out at −4.33 eV, so neither is given as a value."]}, "run_times": {"this_property": ["Our DFT code, r²SCAN+rVV10 single point with density of states (22 atoms, 3×3×3 k-mesh, 294-point k-mesh for the density of states): 36 s on 16 vCPUs (AMD EPYC)."]}}